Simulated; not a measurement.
{"formula": "NaInGe2O6", "space_group": "C2/c", "property": "Bader charges", "method": {"name": "r²SCAN, with Bader's analysis of the density", "program": "our DFT code", "known_error": "In our tests on over 100 crystals, our DFT code's and VASP's mean charges of an element differed by 0.01 e in the median, and by about 0.3 e at most, in perchlorates, where our DFT code's match a calculation with all the electrons."}, "notes": ["A Bader charge is not an oxidation state: in a salt it's usually smaller, and in an alloy it also counts how the atoms share the space.", "Our own script averages the atoms' charges, and gives any maximum of the density on a bond between two like atoms of a non-metal or metalloid to those atoms.", "The remaining notes are on the crystal's structure and ground state.", "The gap in r²SCAN is typically 20 to 30% too narrow, by our tests."], "structure": {"cell": {"a": 10.258, "b": 9.156, "c": 5.605, "beta": 107.2}, "sites": [["Na", "4e", 0, 0.1956, 0.25], ["In", "4e", 0, 0.6006, 0.25], ["Ge", "8f", 0.2089, 0.091, 0.7539], ["O", "8f", 0.1124, 0.4169, 0.1435], ["O", "8f", 0.1403, 0.0206, 0.9856], ["O", "8f", 0.1426, 0.2613, 0.6645]], "relaxed_in": "r²SCAN", "starting_structure": "a measured one from the Crystallography Open Database"}, "values": {"mean_charges_e": {"Na": 0.89, "In": 2.04, "Ge": 2.49, "O": -1.32}, "mean_basin_volumes_Å3": {"Na": 8.5, "In": 11.5, "Ge": 7.7, "O": 15.1}}, "ground_state": {"method": "r²SCAN", "program": "our DFT code", "energy_above_hull_meV_per_atom": 0, "magnetic_order": "none"}, "run_times": {"this_property": ["Our DFT code, r²SCAN single point with Bader charges (20 atoms, 168 k-points): 12 s on 16 vCPUs (AMD EPYC)."]}}